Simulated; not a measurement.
{"formula": "Na2Sb2(C2O4)F6", "space_group": "C2/c", "property": "Mössbauer parameters", "of": {"nucleus": "121Sb"}, "method": {"name": "r²SCAN", "program": "dft", "known_error": "In our tests its isomer shifts missed 16 measured ones by 0.5 mm/s on average, and its quadrupole couplings missed 83 measured ones of various elements, three of them Sb's, by 10% in the median."}, "notes": ["The parameters are for atoms at rest. Velocities are for the γ ray of 37.13 keV. The coupling is eQVzz, for the ground level's tabulated quadrupole moment Q of −543 mb (Stone, IAEA, INDC(NDS)-0833, 2021).", "The isomer shift is against InSb, from the density at the nucleus by a straight line that is fitted to the measured shifts of 16 sites. In our tests that line put InSb itself at +0.47 mm/s, and not at zero. How well it ranks similar crystals hasn't been tested.", "Spin–orbit coupling is left out, which can move the gradients at and beside Sb. In our tests it moved some heavy elements' by next to nothing, and Bi's in Bi₂Se₃ by over half.", "The remaining notes are on the crystal's structure and ground state.", "The gap in r²SCAN is typically 20 to 30% too narrow, by our tests."], "values": {"sites": {"Sb": {"isomer_shift_mm_per_s": -6.45, "quadrupole_coupling_mm_per_s": 13.57, "Vzz_1e21_V_per_m2": -31.0, "asymmetry": 0.14, "Vzz_axis": "at 40° to its shortest bond (to F)"}}}, "structure": {"cell": {"a": 17.191, "b": 6.349, "c": 8.217, "beta": 97.93}, "sites": [["Na", "8f", 0.2094, 0.1151, 0.3225], ["Sb", "8f", 0.1055, 0.3772, 0.8901], ["C", "8f", 0.0322, 0.0729, 0.4719], ["O", "8f", 0.0288, 0.2641, 0.5045], ["O", "8f", 0.0833, 0.0131, 0.897], ["F", "8f", 0.1335, 0.3079, 0.1223], ["F", "8f", 0.1925, 0.411, 0.4564], ["F", "8f", 0.1966, 0.2338, 0.8116]], "relaxed_in": "r²SCAN", "starting_structure": "a measured one from the Crystallography Open Database"}, "ground_state": {"method": "r²SCAN", "program": "dft", "energy_above_hull_meV_per_atom": 29, "magnetic_order": "none"}, "notes_on_the_results": {"notes": ["By Löwdin's projections, Sb's valence shell holds 1.77 s and 1.54 p electrons, of which the p orbital along the axis of Vzz holds 0.66 electrons, and the two across it 0.44 each on average. These counts move charge from anions to cations, so they compare only between sites with like neighbours, and to about 0.03 electron. In our tests such counts followed large changes of a gradient, but not always those of about 10%. In a few test crystals an s electron was worth about −19 mm/s of shift, and a p electron +1."]}, "run_times": {"this_property": ["r²SCAN single point with electric field gradients (32 atoms, 100 k-points): 17 s on 16 vCPUs (AMD EPYC).", "r²SCAN single point (32 atoms, 100 k-points): 22 s on 16 vCPUs (AMD EPYC).", "Together these used 10 vCPU-minutes."]}}